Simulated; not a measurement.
{"formula": "HgI2", "space_group": "P4_2/nmc", "property": "relaxed structure and formation energy", "method": {"name": "r²SCAN+rVV10", "program": "dft", "known_error": "On layered crystals in our tests, it missed measured formation enthalpies by 0.08 eV per atom and volumes by 1.9% on average. Its competing phases and elements may have used any of our builds. Put on one zero, their energies agreed within 0.13 meV per atom in nine of ten, but about one magnetic run in fifty ended in another state."}, "notes": ["A learned potential took the relaxation's first steps, and DFT finished it. No distortion of lower symmetry was looked for, except any that an order of spins or orbitals brings, so the crystal may be unstable against one.", "The values with spin–orbit coupling rest on a further run, with no atom moved. All the others leave it out.", "The hull is built from a list of measured and predicted phases of these elements, in the same method. Most of those were relaxed by a learned potential and then loosely by DFT, which in a few left the potential's cell as it was.", "The gap of a halide in r²SCAN+rVV10 is typically 25 to 35% too narrow, by our tests.", "With spin–orbit coupling a gap in r²SCAN+rVV10 is usually too narrow, so it needn't be nearer the real one than the gap without."], "values": {"formation_energy_eV_per_atom": -0.328, "energy_above_hull_meV_per_atom": 0, "cohesive_energy_eV_per_atom": 1.54, "band_gap_eV": 1.46, "gap_is_direct": true, "least_direct_gap_eV": 1.46, "density_g_per_cm3": 6.25, "volume_Å3_per_atom": 40.23, "magnetic_order": "none", "formation_energy_with_spin_orbit_eV_per_atom": -0.329, "band_gap_with_spin_orbit_eV": 1.17, "least_direct_gap_with_spin_orbit_eV": 1.17, "dimensions_of_bonding": 2, "is_polar": false, "nearest_neighbours_Å": {"Hg–I": 2.82}, "neighbours": {"Hg": "4 I at 2.82 Å [HgI₄ tetrahedron, angles 103 to 113°]", "I": "2 Hg at 2.82 Å (103° apart)"}, "lowest_mixture_of_other_formulas": [{"formula": "HgI3", "space_group": "C2", "share_of_atoms": 0.533, "formation_energy_eV_per_atom": -0.241, "structure_is_from": "OQMD"}, {"formula": "Hg3I4", "space_group": "C2/m", "share_of_atoms": 0.467, "formation_energy_eV_per_atom": -0.286, "structure_is_from": "Alexandria"}], "energy_above_that_mixture_meV_per_atom": -67}, "measured": ["Measured at an unlisted temperature: a = 4.357 Å and c = 12.360 Å (Proceedings of the Koninklijke Nederlandse Academie van Wetenschappen 29, 529, 1926; COD 1010063). Cells that old were often given in kX units, and so may be 0.2% too short. The relaxed volume is 2.9% larger. In the measured cell, the relaxed fractional coordinates put every atom within 0.04 Å of its measured place.", "The measured band gap is 2.13 eV, at an unstated temperature, taken here to be of the form with space group P4_2/nmc (quoted by An et al., Sensors, 2021).", "A measured gap includes the effects of vibrations and of spin–orbit coupling, which usually narrow it, and an optical one is lower again by the exciton's binding. Where the gap is indirect, a value that isn't said to be direct or indirect may be the lowest direct gap.", "Measured: band gap 2.13 eV (300 K).", "Measured: band gap 2.1 eV (red tetragonal, 300 K).", "Measured: band gap 2.1 eV (tetragonal (red), single crystal).", "Measured: band gap 2.15 eV (tetragonal).", "Measured: cohesive energy 1.31 eV per atom (heats of formation).", "Measured: density 6.4 g/cm³ (α, tetragonal).", "Measured: density 6.27 g/cm³ (given as specific gravity).", "Measured: density 6271 kg/m³.", "Measured: formation enthalpy -105.4 kJ/mol (tetragonal, 298 K).", "Measured: formation enthalpy -105.4 kJ/mol (α (red, tetragonal), 298.15 K).", "Measured: formation enthalpy -0.3641 eV/atom (α (red, tetragonal), 298.15 K).", "Measured: volume 39.46 Å³/atom (diffraction)."], "structure": {"origin_choice": 2, "cell": {"a": 4.4, "c": 12.466}, "sites": [["Hg", "2a", 0.75, 0.25, 0.75], ["I", "4d", 0.25, 0.25, 0.1085]], "relaxed_in": "r²SCAN+rVV10", "before_relaxation": {"source": "a measured one from the Crystallography Open Database", "space_group": "P4_2/nmc", "origin_choice": 2, "cell": {"a": 4.357, "c": 12.36}, "sites": [["Hg", "2a", 0.75, 0.25, 0.75], ["I", "4d", 0.25, 0.25, 0.111]]}}, "notes_on_the_results": {"notes": ["Through its 4 I, Hg shares corners with 4 Hg (Hg–I–Hg 103°).", "The strongest bonds, judged by their lengths, form layers, and the shortest contact between those is I–I at 4.12 Å.", "The formation energy is relative to solid Hg and solid I₂.", "Another structure of this formula, a measured one (COD 1535615) in space group Cmc2_1, lies 3 meV per atom below the crystal, which counts as a tie, and its volume is about 2% smaller.", "The relaxed crystal is itself among the listed phases, one from the Materials Project, and the Materials Project or the COD lists a sample in its space group.", "No moments survive from a start with parallel spins.", "The band gap is direct, at Γ."]}, "run_times": {"relaxation_and_ground_state": ["r²SCAN+rVV10 single point, 2 runs (6 atoms): 8 s (32 k-points) and 11 s (36 k-points, spin-polarised) on 4 vCPUs (AMD EPYC).", "r²SCAN+rVV10 relaxation, 2 runs (6 atoms): 13 s (144 k-points, 2 steps) and 14 s (36 k-points, 7 steps) on 4 vCPUs (AMD EPYC).", "r²SCAN+rVV10 single point with band energies, 2 runs (6 atoms, 36 k-points): 7 s (bands at 3 k-points) and 12 s (bands at 40 k-points) on 4 vCPUs (AMD EPYC).", "r²SCAN+rVV10+SOC single point with band energies (6 atoms, 32 k-points, bands at 10 k-points): 19 s on 4 vCPUs (AMD EPYC).", "r²SCAN+rVV10+SOC single point with band energies (6 atoms, 32 k-points, with a search for the band edges over many further k-points): 10 s on 16 vCPUs (AMD EPYC).", "Together these used 8.3 vCPU-minutes."]}}